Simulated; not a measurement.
{"property": "adsorption energy beyond DFT", "adsorbate": "SiMe3(OMe)", "adsorbate_name": "methoxytrimethylsilane", "adsorbate_formula": "C4H12OSi", "surface": "TiN(111), with a full layer of NH in the places of the next N", "series": ["Adsorption of trimethylsilyl compounds, Me3SiX, on TiN(111), with a full layer of NH in the places of the next N, changing the group X", "Adsorption of SiMe3(OMe) on TiN(111), changing how the surface is ended"], "definition": "The energy of the slab with one adsorbate, less those of the relaxed clean slab and the free adsorbate, so that a negative one means binding. It has no zero-point, thermal or spin–orbit term.", "slab": "The slab was cut from the bulk crystal, with 7 atomic layers, of which 4 are Ti. The lowest 3 are held at the bulk's places. A held layer of O covers its back. Its cell has 48 Ti, 48 N, 12 H and 12 O, and one adsorbate on one side, which is 1.08 per nm².", "structures": "A value beyond DFT is from single points on r²SCAN+rVV10's lattice and structures, and not at its own minimum. The structure with the adsorbate is the lowest found in which it stays whole, from poses that learned potentials proposed. No atom of it is within bonding distance of the surface, and it has no ordinary hydrogen bond.", "methods": {"RPA": "Exact exchange and the RPA's correlation on PBEsol's orbitals, with PAW, cutoffs of 570 eV for the orbitals and 200 eV for the response, and the DFT code's own corrections for that cutoff and for the mesh. It takes the whole slab, without spin, in a cell 28 Å high, with a shifted 2×2 mesh, and the free adsorbate in a box. The slab has Fermi–Dirac smearing of 0.1 eV.", "the functionals": "Plane-wave PAW DFT, with a dipole correction and Gaussian smearing of 0.2 eV, extrapolated to none. r²SCAN+rVV10 relaxed the slabs at a cutoff of 570 eV with a shifted 2×2 mesh, and their energies are single points with a shifted 3×3 mesh. rev-vdW-DF2 and vdW-DF2 each relaxed the lowest structure and its references again, with no search of its own (so a looser form may be lower in it) and with the slab scaled to its own lattice, at 510 eV (570 for vdW-DF2). The free adsorbate is in a box, at Γ with 0.01 eV of smearing, relaxed from a conformer that the learned potential OrbMol chose. The DFT code's cutoffs are the middle of a smooth edge, and its single points have its search for lower electronic states. The slab's runs have no spin."}, "known_errors": {"beyond DFT": "This sort of face and adsorbate is unchecked against measurements. In tests of convergence alone, a finer mesh or a higher response cutoff moved the RPA by 0.01 eV (1%) on average.", "the functionals": "This sort of face wasn't checked against measurements. On others r²SCAN+rVV10 mostly bound small adsorbates too strongly, with mean errors of 23% for atoms, radicals and CO on bare metals, 31% for other molecules there and 41% on bare conducting compounds. Against the RPA on its own structures, on Cu, Ru, Mo and TiN, r²SCAN+rVV10 bound molecules more strongly by 0.42 eV on average (44%, in 38 cases), and atoms and radicals by 0.45 eV (12%, in 17). rev-vdW-DF2 did so by 21% and 13%. In 70 random cases, two searches that were at least as thorough as this one differed by over 0.05 eV in five (by up to 1.2 eV, or about 50%), and in a sixth only one of them found a minimum with the molecule whole. So a lower structure is missed in a few per cent or more. In 25 cases, 1.3 to 2 times the area moved the energy by 0.02 eV on average (1%), and 0.19 at most. On ten metallic faces two more held layers moved CO's and O's energies by 0.06 eV on average (2%), and by 0.13 at most."}, "notes": ["The full, ordered layer is an idealised ending."], "adsorption_energy_eV": {"RPA": -0.41, "r²SCAN+rVV10": -0.54, "rev-vdW-DF2": -0.46, "vdW-DF2": -0.49}, "agreement": "All the methods agree on the sign.", "structure": {"about": "In Å, from the slab's nearest atom, with z along the outward normal.", "cell_ang": [[10.347, 0.0, 0.0], [-5.174, 8.961, 0.0], [0.0, 0.0, 31.0]], "adsorbate": ["Si -1.50 -3.17 2.81", "C -3.27 -3.39 2.29", "H -3.92 -2.69 2.83", "H -3.62 -4.40 2.50", "H -3.40 -3.21 1.22", "C -1.33 -3.36 4.66", "H -0.29 -3.23 4.99", "H -1.93 -2.61 5.18", "H -1.66 -4.34 4.99", "C -0.84 -1.50 2.28", "H -1.45 -0.69 2.70", "H -0.87 -1.41 1.19", "H 0.19 -1.34 2.61", "C 0.75 -4.51 2.23", "O -0.65 -4.36 2.04", "H 1.30 -3.63 1.86", "H 1.09 -5.38 1.65", "H 1.01 -4.67 3.28"], "nearest_atoms_of_the_slab": ["H 0.00 0.00 0.00", "H -2.52 -4.65 -0.01", "H -2.67 -1.52 0.00", "H -0.15 -6.02 0.00", "H -5.26 -3.06 0.00", "H -0.10 -3.18 0.00", "H 2.56 -4.55 0.00", "N -0.04 -0.06 -1.01", "N -2.62 -4.55 -1.01", "N -2.63 -1.56 -1.01", "N -0.04 -3.06 -1.01", "N -5.21 -3.05 -1.01", "N -0.04 -6.04 -1.01", "H 2.55 -1.56 0.01", "H 2.55 -7.54 0.01", "N 2.55 -4.55 -1.01", "H -5.20 -6.05 0.01", "Ti -1.76 -0.06 -2.08", "Ti -4.34 -4.54 -2.07", "Ti 0.82 -1.56 -2.06", "Ti -1.77 -3.05 -2.08", "N 2.55 -7.53 -1.01", "N 2.55 -1.56 -1.01", "Ti -4.35 -1.55 -2.08", "H -5.23 -0.07 0.01", "Ti 0.83 -4.55 -2.08"]}, "run_times": ["the RPA on PBEsol's orbitals, in the DFT code (138 atoms): 261 s on one H100.", "the RPA on PBEsol's orbitals, in the DFT code (120 atoms): 220 s on one H200.", "the RPA on PBEsol's orbitals, for the free adsorbate, in the DFT code (18 atoms): 50 s on one H100."]}